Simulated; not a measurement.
{"formula": "KNI", "space_group": "P2_1/c", "property": "relaxed structure and formation energy", "method": {"name": "r²SCAN+rVV10", "program": "dft"}, "notes": ["A learned potential took the relaxation's first steps, and DFT finished it. No distortion of lower symmetry was looked for, except any that an order of spins or orbitals brings, so the crystal may be unstable against one.", "The values with spin–orbit coupling rest on a further run, with no atom moved. All the others leave it out.", "The hull is built from a list of measured and predicted phases of these elements, in the same method. Most of those were relaxed by a learned potential and then loosely by DFT, which in a few left the potential's cell as it was.", "The formation energy is relative to bcc K, N₂ molecules and solid I₂.", "Our list of phases has no other structure of this formula, so none was compared.", "The gap in r²SCAN+rVV10 is typically 20 to 30% too narrow, by our tests.", "With spin–orbit coupling a gap in r²SCAN+rVV10 is usually too narrow, so it needn't be nearer the real one than the gap without."], "values": {"formation_energy_eV_per_atom": -1.1, "energy_above_hull_meV_per_atom": 44, "cohesive_energy_eV_per_atom": 3.49, "band_gap_eV": 3.73, "gap_is_direct": true, "least_direct_gap_eV": 3.73, "density_g_per_cm3": 2.51, "volume_Å3_per_atom": 39.71, "magnetic_order": "none", "formation_energy_with_spin_orbit_eV_per_atom": -1.091, "band_gap_with_spin_orbit_eV": 3.42, "least_direct_gap_with_spin_orbit_eV": 3.42, "dimensions_of_bonding": 3, "is_polar": false, "nearest_neighbours_Å": {"N–N": 1.09, "K–N": 3.01, "K–I": 3.46}, "neighbours": {"K": "1 N at 3.01 Å and 5 I (2 at 3.46, 2 at 3.48 and 1 at 3.49 Å) [KNI₅ octahedron, angles 74 to 100°]", "N": "1 N at 1.09 Å and 1 K at 3.01 Å", "I": "5 K (2 at 3.46, 2 at 3.48 and 1 at 3.49 Å)"}, "lowest_mixture_of_other_formulas": [{"formula": "KI", "space_group": "Fm-3m", "share_of_atoms": 0.667, "formation_energy_eV_per_atom": -1.693, "structure_is_from": "the Materials Project"}, {"formula": "N2", "space_group": "P4_2/mnm", "share_of_atoms": 0.333, "formation_energy_eV_per_atom": -0.047, "structure_is_from": "the Materials Project"}], "energy_above_that_mixture_meV_per_atom": 44}, "structure": {"cell": {"a": 10.218, "b": 4.912, "c": 9.779, "beta": 103.85}, "sites": [["K", "4e", 0.1661, 0.248, 0.4165], ["N", "4e", 0.454, 0.0611, 0.9885], ["I", "4e", 0.1862, 0.75, 0.1716]], "relaxed_in": "r²SCAN+rVV10", "before_relaxation": {"source": "a calculated one from the Alexandria database", "space_group": "P2_1/c", "cell": {"a": 10.671, "b": 4.984, "c": 10.01, "beta": 102.13}, "sites": [["K", "4e", 0.1631, 0.2498, 0.4094], ["N", "4e", 0.4534, 0.0536, 0.9861], ["I", "4e", 0.178, 0.7491, 0.163]]}}, "notes_on_the_results": {"notes": ["No moments survive from a start with parallel spins.", "The band gap is direct, at Γ. The conduction bands are as low at the zone-boundary point k = (0.5, 0, 0), to within 0.01 eV. Here k is in the reciprocal axes of the conventional cell."], "on_the_method": {"known_error": "On compounds with a large volume per atom in our tests, it missed measured formation enthalpies by 0.06 eV per atom and volumes by 1.7% on average. Its competing phases and elements may have used any of our builds. Put on one zero, their energies agreed within 0.13 meV per atom in nine of ten, but about one magnetic run in fifty ended in another state."}}, "run_times": {"relaxation_and_ground_state": ["The learned potential PET-MAD, first guess at the structure, which DFT may not use (12 atoms): 9 s on 4 vCPUs (AMD EPYC).", "r²SCAN+rVV10 single point, 2 runs (12 atoms): 12 s (12 k-points) and 31 s (24 k-points, spin-polarised) on 4 vCPUs (Intel Xeon).", "r²SCAN+rVV10 relaxation, 2 runs (12 atoms): 7 s (24 k-points, 6 steps) and 12 s (80 k-points, 2 steps) on 16 vCPUs.", "r²SCAN+rVV10 single point with band energies, 2 runs (12 atoms, 24 k-points): 14 s (bands at 23 k-points) and 19 s (bands at 64 k-points) on 16 vCPUs (Intel Xeon).", "r²SCAN+rVV10+SOC single point with band energies, 2 runs (12 atoms, 12 k-points): 14 s (bands at 12 k-points) and 17 s (with a search for the band edges over many further k-points) on 16 vCPUs (Intel Xeon).", "Together these used 26 vCPU-minutes."]}}